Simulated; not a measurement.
{"material": "amorphous Ti₆₀Si₄₀", "nominal_atomic_percent": {"Si": 40, "Ti": 60}, "how_its_cells_were_made": "The learned potential PET-MAD-S 1.6 cooled 6 melts of about 100 atoms (starting temperature 2100 to 2300 K) at 23 to 26 K/ps, with its pressure corrected to DFT's, to 45% of their starting temperature, and then to 300 K in a few ps. VASP, in r²SCAN at one k-point, without spin, then relaxed each glass's atoms and volume at 0 K. So fast a quench leaves more disorder than a real glass has, and the composition may really crystallise or unmix.", "cell": "Number 6 of 6. One cell's values scatter about the glass's.", "atoms_in_the_cell": {"Si": 40, "Ti": 60}, "structure": {"method": "A learned potential's quench, relaxed in r²SCAN by VASP.", "cubic_cell_side_angstrom": 11.576, "positions_angstrom": {"Si": [[3.64, 6.27, 3.47], [9.76, 0.08, 9.02], [11.23, 5.55, 1.93], [4.6, 10.17, 5.59], [5.43, 2.19, 11.56], [3.44, 2.98, 6.84], [3.54, 10.81, 1.47], [8.96, 7.71, 11.19], [4.88, 4.57, 10.29], [5.99, 5.32, 5.43], [2.62, 3.28, 2.28], [2.38, 6.81, 8.0], [10.82, 6.62, 4.22], [9.92, 1.88, 2.5], [1.35, 4.22, 6.16], [2.37, 7.99, 0.29], [6.56, 0.78, 3.91], [8.17, 10.96, 0.93], [5.66, 11.26, 9.45], [7.39, 2.82, 8.34], [2.37, 7.86, 4.65], [1.22, 11.25, 6.12], [7.43, 5.91, 0.7], [10.68, 9.59, 10.31], [7.56, 8.53, 3.68], [8.33, 5.19, 8.59], [8.31, 9.46, 7.65], [6.73, 3.63, 3.66], [2.29, 1.86, 9.06], [4.32, 0.73, 4.72], [9.58, 6.01, 6.5], [9.37, 2.74, 0.19], [11.5, 9.17, 7.28], [0.18, 10.56, 2.55], [9.74, 2.14, 6.97], [0.76, 4.6, 10.83], [3.37, 10.0, 8.96], [1.13, 1.12, 11.13], [0.38, 6.19, 9.17], [5.08, 6.81, 0.35]], "Ti": [[5.71, 4.74, 7.95], [7.88, 9.9, 10.17], [2.58, 9.08, 6.8], [0.2, 3.15, 1.3], [7.31, 3.86, 10.73], [1.7, 0.94, 1.95], [1.35, 8.53, 9.43], [8.78, 4.28, 2.23], [11.43, 0.88, 4.34], [2.83, 3.11, 11.3], [10.03, 11.14, 6.38], [3.62, 0.35, 7.27], [9.25, 7.13, 2.24], [0.73, 1.99, 7.07], [7.77, 1.16, 10.41], [8.21, 6.05, 4.4], [3.96, 8.38, 2.18], [10.05, 9.31, 1.25], [4.99, 2.2, 8.99], [9.73, 5.22, 10.9], [7.5, 0.39, 7.69], [0.12, 9.3, 4.72], [2.2, 2.12, 4.64], [1.42, 5.1, 3.84], [6.89, 6.87, 9.9], [5.18, 7.88, 5.0], [9.43, 8.38, 5.63], [8.61, 1.81, 4.67], [4.16, 3.93, 4.13], [9.81, 7.52, 8.71], [7.21, 7.06, 7.03], [0.94, 7.84, 2.48], [1.21, 10.16, 0.23], [5.83, 2.43, 5.99], [6.11, 6.36, 2.83], [2.26, 5.64, 1.34], [5.83, 11.22, 0.44], [4.51, 1.53, 2.32], [10.64, 3.93, 4.94], [3.49, 0.35, 10.72], [2.58, 10.5, 3.89], [0.84, 11.22, 8.85], [4.6, 9.14, 10.94], [2.86, 6.09, 10.43], [10.78, 4.34, 7.9], [9.07, 10.87, 3.38], [10.4, 0.32, 0.13], [5.7, 9.41, 7.72], [0.47, 6.7, 6.48], [8.1, 4.02, 6.2], [11.09, 2.44, 9.75], [6.96, 8.56, 1.02], [5.1, 4.31, 1.38], [2.21, 4.35, 8.58], [3.46, 5.78, 6.06], [4.57, 7.31, 8.7], [11.54, 7.27, 11.47], [7.41, 1.78, 1.66], [5.56, 10.26, 3.1], [7.21, 10.35, 5.49]]}}, "density": {"method": "The volume that VASP's r²SCAN gave after the learned potential's quench.", "known_error": "Against 31 measured amorphous metals it was 3% high on average, and its root-mean-square error in a change was 9%.", "g_per_cm3": 4.28}, "resistivity": {"method": "Calculated by the Kubo–Greenwood formula, in r²SCAN without spin, by our plane-wave PAW DFT code, at 500 eV on a shifted 3×3×3 mesh. The formula's delta function is broadened to a half-width of 0.1 eV at 1/e of its height. The conductivity is averaged over the axes. The structure is VASP's relaxed one, with no thermal motion, so the temperature enters only by the Fermi function. Spin–orbit coupling, localisation beyond the cell, and a real sample's impurities, voids and surfaces are left out.", "known_error": "It narrowly missed our bar on 93 measured amorphous metals with under 40% of Mn, Fe and Co. It was about 10% low on average, and the root-mean-square error of the logarithm was 26% (32% among films), against 53% for one constant. By a split made afterwards, the 71 that are based on transition metals give 21% against 28%, with 83% of clearly different pairs in the right order, where our bar is 85%. All ten that measure over 300 µΩ cm came out at 0.4 to 0.7 of that. Only one of the 93 held nitrogen, and none was a boride or phosphide of an early transition metal.", "cautions": ["Some of these results are doubtful; see the notes after them."], "at_300_k_microohm_cm": 215.0, "at_other_broadenings_microohm_cm": {"0.05 eV": 230.0, "0.2 eV": 206.0, "0.4 eV": 198.0}, "notes_on_the_results": {"cautions": ["In this cell, the program found no broadening at which the conductivity is level at 300 K.", "The ten checked alloys that were calculated at over 200 µΩ cm came out at 0.5 to 1.4 of their measured values, and mostly too low."]}}, "density_of_states": {"method": "Our sums over the same levels, in r²SCAN without spin, by our plane-wave PAW DFT code, each broadened by exp(−x²/s²) with s = 0.15 eV, and counting both spins.", "known_error": "It wasn't checked against measurements. A measured Sommerfeld coefficient is larger than the bare one, by the electrons' coupling to vibrations and spins.", "at_the_fermi_level_per_ev_and_atom": 0.74}, "run_times": ["r²SCAN ground state and Kubo–Greenwood sums in our DFT code (100 atoms): 153 s on 16 vCPUs (AMD EPYC)."]}